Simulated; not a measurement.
{"formula": "Ti4Ru3Al", "space_group": "Pmmm", "property": "optical response and colour of a metal", "method": {"name": "r²SCAN", "program": "dft", "known_error": "In our tests on 21 metals, its reflectance near 633 nm missed the measured one by 4 percentage points in the median, but by 19 to 28 in copper, TiN and AuAl₂, and in an earlier test by 38 in VN."}, "notes": ["The spectrum is that of independent particles, without local fields or spin–orbit coupling. The free electrons' damping isn't calculated, but taken as 0.1 eV. The transitions between bands are smeared by 0.1 eV, and their lifetimes, which would smooth peaks and dips, are left out.", "A reflectance is a flat surface's at normal incidence, and the colour is that of its mirror reflection in daylight. They and ε are means over polarisations. The film is free-standing and has that mean ε, and the sunlight is AM1.5G. The sphere is far smaller than the wavelength, and a value for a range is a mean over photon energy. The dip is the lowest clear local minimum from 390 to 750 nm, and its place is only rough.", "The lowest plasmon is taken as the first energy at which ε₁ rises through zero with an ε₂ under 2, or under 5 if that zero is sharp. The strongest peak of energy loss can lie far higher. Over 8 eV ε₁ often grazes zero, so the plasmon can be many eV wide, and another zero could have counted. Its energy hasn't been tested against measurement."], "values": {"unscreened_plasma_energy_of_free_electrons_eV": 2.93, "least_unscreened_plasma_energy_over_polarisations_eV": 2.33, "polarisation_of_plasmon_and_onset": "along a", "lowest_plasmon_eV": 14.34, "interband_onset_eV": null, "reflectance_percent": {"450 nm": 57, "550 nm": 57, "633 nm": 57, "650 nm": 57}, "permittivity_at_633_nm": {"ε1": 11, "ε2": 31}, "dip_in_reflectance": {"wavelength_nm": 500, "reflectance_percent": 55}, "interband_ε2": {"0.5 eV": 27, "0.75 eV": 31, "1 eV": 31, "1.25 eV": 33, "1.5 eV": 37, "2 eV": 31, "3 eV": 28, "5 eV": 11}, "colour_CIELAB": {"L*": 80, "a*": 1, "b*": 0, "C*": 1}, "sunlight_absorbed_by_an_opaque_piece_percent": 42, "daylight_through_a_10_nm_film_percent": 14, "width_of_hyperbolic_range_eV": 0.0, "absorption_of_a_small_sphere_in_water_um2_per_um3": {"400 to 700 nm": 8.0, "700 to 1350 nm": 2.7}, "mean_interband_ε2_from_800_to_2500_nm": 32}, "structure": {"cell": {"a": 3.111, "b": 4.358, "c": 8.692}, "sites": [["Ti", "1a", 0, 0, 0], ["Ti", "1c", 0, 0, 0.5], ["Ti", "2r", 0, 0.5, 0.2408], ["Ru", "1f", 0.5, 0.5, 0], ["Ru", "2s", 0.5, 0, 0.2535], ["Al", "1h", 0.5, 0.5, 0.5]], "relaxed_in": "r²SCAN", "starting_structure": "a calculated one from the Alexandria database"}, "ground_state": {"method": "r²SCAN", "program": "dft", "energy_above_hull_meV_per_atom": 41, "magnetic_order": "none"}, "notes_on_the_results": {"notes": ["The free electrons' plasma energy is 2.93 eV (3.3 along a, 3.0 along b and 2.3 along c). The plasmon is given for light polarised along a, where the crystal conducts best. That polarisation's ε₁ first rises through zero at 0.48 eV, but with an ε₂ of 36 that is too damped to count as a plasmon. The lowest zero that is sharp, or has little loss, is the plasmon at 14.34 eV.", "Up to 8 eV, the mean ε₂ of the transitions between bands has a local peak of 38 at 1.6 eV. For light polarised along a, the ε₂ of the transitions between bands is already over 1 at 0.3 eV, the lowest energy that is looked at, so no onset is given. A clear window, in which it stays under 1 just above the plasmon, is looked for only where the plasmon lies under 5 eV.", "The absorption of a small sphere of it in water has no strong, clear peak between 0.5 and 5 eV, but rises to 38 μm² per μm³ by 5 eV. The sphere's plasmon needs ε₁ near −3.5 and a small ε₂.", "From 2.90 eV to 3.42 eV, ε₁ is negative for one polarisation and positive for another, and that is the widest of several such stretches. But to count as hyperbolic it has to be larger in size than ε₂ in both, and no such range is 0.05 eV wide. Within that stretch it comes nearest at 3.01 eV, where ε is 3.1 + 29i along a, −3.3 + 30i along b and 2.7 + 25i along c."]}, "run_times": {"this_property": ["r²SCAN single point with independent-particle optics (8 atoms, 512 k-points, 123 bands, k·p interpolation between the k-points): 2.2 min on 4 vCPUs (AMD EPYC)."]}}